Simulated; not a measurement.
{"formula": "Cs2BeF4", "space_group": "Pnma", "property": "orbital make-up of the electronic states", "method": {"name": "r²SCAN, with Löwdin's projections of the states", "program": "our DFT code", "known_error": "In our tests on 61 crystals, our DFT code and VASP agreed within 0.05 eV on a centre and 1 point on a share nine times in ten, but another choice of orbitals often changes a share by 10 to 60% of itself, and typically moves a centre by 0.1 eV, or by 0.3 for an early metal's d and 0.7 for a metal's p."}, "notes": ["Our DFT code projects the states on free atoms' orbitals, made orthogonal by Löwdin's method, and our own script averages over energy, so counts and shares are approximate.", "A shell's centre is the mean energy of the middle 80% of its filled states, over all its element's atoms, and its marks are the means around their 10% and 90% points. Its count includes its share of the bonds, so a formally empty shell has one too.", "What a shell has below the lowest energy that is counted, as in the 2s bands of N, O and F, is left out, so its count can be short.", "Energies are from the valence-band top, and states are counted down to −12 eV, or −17 for Cs 5p. A shell may have gaps between its marks, so its centre is a mean and needn't be a level. Weight in a distant band can pull a mark far out, and the centre too.", "The shares of the highest filled and the lowest empty state are means over any states that are degenerate with them. Those within 0.3 eV can differ, since a flatter band nearby can outweigh that state.", "The empty d shell of Cs isn't projected on, so the other atoms' shares take in part of that weight.", "These states are calculated without spin–orbit coupling, which would split Cs 5p.", "The remaining notes are on the crystal's structure and ground state.", "The gap of a halide in r²SCAN is typically 25 to 35% too narrow, by our tests."], "caution": "Some of these results are doubtful; see the notes after them.", "structure": {"cell": {"a": 8.155, "b": 6.129, "c": 10.698}, "sites": [["Cs", "4c", 0.0149, 0.25, 0.1878], ["Cs", "4c", 0.3369, 0.25, 0.905], ["Be", "4c", 0.256, 0.25, 0.5838], ["F", "4c", 0.1947, 0.25, 0.4454], ["F", "4c", 0.4458, 0.25, 0.5918], ["F", "8d", 0.1872, 0.0425, 0.6494]], "relaxed_in": "r²SCAN", "starting_structure": "a calculated one from the Materials Project"}, "values": {"filled_shells": {"Cs 5p": {"electrons_per_atom": 5.9, "centre_eV": -4.47, "lower_mark_eV": -4.9, "upper_mark_eV": -3.1}, "F 2p": {"electrons_per_atom": 5.7, "centre_eV": -1.01, "lower_mark_eV": -2.7, "upper_mark_eV": -0.1}}, "shares_within_0.3_eV_of_the_valence_band_top_percent": {"F 2p": 98, "the rest": 2}, "shares_within_0.3_eV_of_the_conduction_band_bottom_percent": {"F 2p": 1, "the rest": 99}, "shares_of_the_highest_filled_state_percent": {"F 2p": 96, "the rest": 4}, "shares_of_the_lowest_empty_state_percent": {"the rest": 100}}, "ground_state": {"method": "r²SCAN", "program": "our DFT code", "energy_above_hull_meV_per_atom": 0, "magnetic_order": "none"}, "notes_on_the_results": {"notes": ["The highest energy at which Cs 5p holds most of the states is −3.94 eV, and the next band begins 1.10 eV above that.", "The rest of the states lies in shells that aren't named, such as most elements' outer s, or in no orbital, as between the atoms. At the conduction-band bottom it is so large that the named shells are a poor description. Most metals' empty p shells aren't projected on, so their neighbours' counts and shares take in part of that weight.", "The remaining notes are on the crystal's structure and ground state.", "Learned potentials relaxed some other structures of this formula and put them higher, and DFT didn't calculate them, so one may still be lower."]}, "run_times": {"this_property": ["Our DFT code, r²SCAN single point with density of states (28 atoms, 36 k-points, 378-point k-mesh for the density of states): 46 s on 16 vCPUs (AMD EPYC)."]}}